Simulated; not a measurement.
{"formula": "NbZn15", "space_group": "P-6m2", "property": "relaxed structure and formation energy", "method": {"name": "r²SCAN", "program": "dft", "known_error": "On alloys and other crystals with few anions or none in our tests, it missed measured formation enthalpies by 0.05 eV per atom and volumes by 1.5% on average. Its competing phases and elements may have used any of our builds. Put on one zero, their energies agreed within 0.13 meV per atom in nine of ten, but about one magnetic run in fifty ended in another state."}, "notes": ["A learned potential took the relaxation's first steps, and DFT finished it. No distortion of lower symmetry was looked for, except any that an order of spins or orbitals brings, so the crystal may be unstable against one.", "The hull is built from a list of measured and predicted phases of these elements, in the same method. Most of those were relaxed by a learned potential and then loosely by DFT, which in a few left the potential's cell as it was.", "In our tests the cohesive energies of 22 transition metals missed by 0.4 eV per atom on average, and a compound carries its elements' errors in proportion.", "The states at the Fermi level are averaged over about 0.1 eV.", "A label such as Zn1 counts that element's sites, in the structure's order.", "The formation energy is relative to bcc Nb and hcp Zn.", "Our list of phases has no other structure of this formula, so none was compared."], "values": {"formation_energy_eV_per_atom": 0.004, "energy_above_hull_meV_per_atom": 61, "cohesive_energy_eV_per_atom": 1.78, "band_gap_eV": 0.0, "states_at_fermi_level_per_eV_per_atom": 0.4, "unenhanced_sommerfeld_coefficient_mJ_per_K2_per_mol_of_atoms": 0.95, "density_g_per_cm3": 7.67, "volume_Å3_per_atom": 14.53, "magnetic_order": "none", "dimensions_of_bonding": 3, "is_polar": false, "nearest_neighbours_Å": {"Zn–Zn": 2.66, "Nb–Zn": 2.73}, "neighbours": {"Nb": "12 Zn (6 at 2.73 and 6 at 2.79 Å) [anticuboctahedron]", "Zn1": "12 Zn (6 at 2.66 and 6 at 2.79 Å) [anticuboctahedron]", "Zn2": "12 Zn (3 at 2.68, 3 at 2.71 and 6 at 2.79 Å) [anticuboctahedron]", "Zn3": "10 Zn at 2.68 to 2.83 Å and 2 Nb at 2.79 Å [anticuboctahedron]", "Zn4": "12 Zn at 2.66 to 2.83 Å [anticuboctahedron]", "Zn5": "11 Zn (3 at 2.66, 2 at 2.72 and 6 at 2.79 Å) and 1 Nb at 2.73 Å [anticuboctahedron]"}, "lowest_mixture_of_other_formulas": [{"formula": "NbZn16", "space_group": "Cmcm", "share_of_atoms": 0.981, "formation_energy_eV_per_atom": -0.055, "structure_is_from": "the Materials Project"}, {"formula": "NbZn3", "space_group": "Pm-3m", "share_of_atoms": 0.019, "formation_energy_eV_per_atom": -0.203, "structure_is_from": "the Materials Project"}], "energy_above_that_mixture_meV_per_atom": 61}, "structure": {"cell": {"a": 5.579, "c": 8.624}, "sites": [["Nb", "1a", 0, 0, 0], ["Zn", "1b", 0, 0, 0.5], ["Zn", "2h", "1/3", "2/3", 0.2457], ["Zn", "3j", 0.5026, 0.4974, 0], ["Zn", "3k", 0.4978, 0.5022, 0.5], ["Zn", "6n", 0.8332, 0.1668, 0.2552]], "relaxed_in": "r²SCAN", "before_relaxation": {"source": "a calculated one from the Alexandria database", "space_group": "P-6m2", "cell": {"a": 5.669, "c": 8.772}, "sites": [["Nb", "1a", 0, 0, 0], ["Zn", "1b", 0, 0, 0.5], ["Zn", "2h", "1/3", "2/3", 0.2515], ["Zn", "3j", 0.5006, 0.4994, 0], ["Zn", "3k", 0.4997, 0.5003, 0.5], ["Zn", "6n", 0.834, 0.166, 0.2535]]}}, "notes_on_the_results": {"notes": ["The relaxed crystal is itself among the listed phases, one from Alexandria.", "No lower state came from starting with parallel or opposed spins."]}, "run_times": {"relaxation_and_ground_state": ["The learned potential PET-MAD, first guess at the structure, which DFT may not use (16 atoms): 10 s on 4 vCPUs (AMD EPYC).", "r²SCAN single point, 6 runs (16 atoms): from 15 s (196 k-points, light settings) to 33 s (196 k-points, spin-polarised, light settings) on 4 vCPUs (AMD EPYC), summing to 2.4 min.", "r²SCAN single point, 4 runs: from 17 s (32 atoms, 98 k-points, spin-polarised, light settings) to 32 s (32 atoms, 96 k-points, spin-polarised, light settings) on 16 vCPUs (AMD EPYC), summing to 1.7 min.", "r²SCAN relaxation (16 atoms, 245 k-points, 5 steps): 14 s on 16 vCPUs (AMD EPYC).", "r²SCAN single point with band energies (16 atoms, 245 k-points, bands at 95 k-points): 18 s on 16 vCPUs (AMD EPYC).", "Together these used 46 vCPU-minutes."]}}